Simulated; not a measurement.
{"material": "amorphous SiO₂/largely crystalline HfO₂ with an oxide layer of Ti", "family": "dipole layers between amorphous silica and largely crystalline hafnia", "design": {"dopant": "Ti", "codopant": null, "share": 50}, "added_cations_1e14_per_cm2": {"Ti": 7.26}, "method": "Learned potentials made this structure. NEP89 quenched the two films, and PET-MAD relaxed them, and then, with every mass set to 25 u, melted the middle of the stack at 5000 K, held it at 3200 K for 4.5 ps, cooled it to 1400 K in 9 ps and then to 100 K, and relaxed it. r²SCAN at 500 eV (PAW, Γ point, dipole correction) then relaxed it for up to 12 steps, towards 0.12 eV/Å. Atoms tagged 0 stayed where the potentials put them, and those tagged 2 moved as one body. The undoped stacks' and crystalline oxides' values were calculated beforehand in the DFT code, with the same PAW files. A threshold shift is the vacuum step of a blank, which is the same stack with a layer of HfO₂, less this stack's.", "check_against_measurements": "This method missed its check: for six elements, differences between mean shifts were 0.32 V off, where 0.25 was allowed and predicting no change gives 0.44. That supports a large change's direction, and not its size. The other quantities are unchecked. Measured with Ti alone, in other stacks: about +0.25 V for 1 nm of its oxide (Maeng et al., Applied Physics Letters 96, 082905, 2010).", "limits": "There is no silicon channel, gate metal or fixed charge, and the layer was put at the interface by hand. The potentials have no explicit long-range electrostatics. PET-MAD's energies favour large dipoles more than r²SCAN's do, so it probably exaggerates differences between layers. The slab's free faces can set its gap. The melt's height is fixed by an assumed volume for each oxide, which the added thickness mostly repeats.", "note": "This is one small glass. Its step scatters from glass to glass by 0.6 to 1.2 V, depending on the layer, so only the mean of many is a prediction. A state's shares are as the DFT code divides it among the atoms, and another division would give other shares.", "zero_of_the_shifts": "The blank only adds HfO₂ to HfO₂, which should shift nothing, yet its vacuum step lies 0.26 ± 0.05 V from that of the stack with no layer, for an unknown cause. So the zero of these shifts is unsure by about that much, and those from the blank were mostly more negative than the measured ones. This layer's mean shift is negative from the blank and positive from the stack with no layer, so the calculation doesn't show which way it moves a threshold.", "threshold_shift_of_all_cells_V": {"mean": -0.029, "standard_error": 0.062, "cells": 127, "mean_from_the_stack_with_no_layer": 0.234}, "r2SCAN": {"vacuum_step_hafnia_less_silica_eV": -0.558, "slab_gap_eV": 2.604, "highest_filled_state_shares": {"Si": 0.0, "O": 0.95, "Hf": 0.05, "Ti": 0.0}, "lowest_empty_state_shares": {"Si": 0.01, "O": 0.19, "Hf": 0.03, "Ti": 0.78}, "threshold_shift_V": -1.416, "largest_force_left_eV_per_angstrom": 0.1, "dopants": {"Ti": {"effective_coordination_number": 4.56, "oxygen_bond_angstrom": 1.904, "share_of_its_oxygens_on_Si": 0.32, "share_of_its_oxygens_on_Hf": 0.79}}, "Si_O_Si_bridges": 39, "oxygens_on_one_Si": 18, "O_O_bonds": 0}, "structure_from_the_learned_potentials": {"cell_angstrom": [10.5, 10.5, 29.0], "elements": "Si Si O O O Si O Si Si O O Si O O Si O O O O O O Si O O Si Si Si Si O O O Si O O O O Si O Si O O O O O Si O O O Si O O Si O Si O O Si O O O Si O Si O O O O O Si O Si O O O O Hf O Hf O Hf O O Hf O Hf Hf O O Hf O O O Hf O Hf O Hf O O O Hf O Hf O Hf Hf O Hf O O O O O O O O O O O O Hf O O O O Hf Hf O O Hf O O O Hf Hf Hf O Hf O O Hf O O O O Ti Ti O O O O O O O O Ti Ti O O O Ti O O Ti Ti Ti O O", "tags": "011011000100011110110110101111011001110111111100100100111010000011000100212111112222122221121212211111221112212111212121221212121222212221112211111111111111111111111111", "positions_angstrom": [[5.265, 9.789, 6.269], [7.523, 5.768, 9.314], [4.335, 3.256, 13.542], [4.364, 3.748, 6.674], [8.512, 5.162, 10.434], [2.788, 2.86, 13.096], [2.082, 4.79, 7.324], [4.171, 7.804, 8.282], [0.012, 1.104, 6.996], [2.755, 9.388, 12.02], [4.382, 6.175, 8.002], [0.307, 8.926, 6.004], [2.952, 1.602, 7.479], [8.234, 9.994, 13.722], [8.65, 9.062, 11.082], [0.465, 7.374, 16.651], [9.026, 5.982, 14.554], [5.263, 8.869, 7.646], [9.744, 2.869, 10.982], [9.079, 0.142, 10.959], [6.665, 4.502, 8.794], [3.359, 7.984, 12.58], [1.79, 2.928, 9.224], [0.81, 10.486, 6.107], [9.062, 10.305, 15.096], [8.231, 9.89, 6.241], [1.55, 5.64, 12.391], [5.722, 7.988, 10.788], [2.553, 1.546, 12.23], [8.918, 8.701, 15.642], [0.596, 0.721, 8.494], [5.901, 6.478, 15.428], [2.15, 2.712, 14.585], [3.448, 6.298, 5.633], [4.139, 8.991, 5.343], [9.017, 8.068, 12.316], [3.272, 0.316, 11.459], [7.679, 2.118, 9.627], [2.056, 1.378, 8.812], [2.618, 6.749, 11.834], [9.258, 8.288, 9.818], [8.24, 0.871, 16.01], [6.556, 6.786, 10.145], [7.298, 4.173, 13.814], [9.941, 4.413, 10.395], [4.858, 0.42, 11.718], [1.498, 8.148, 5.213], [10.365, 4.466, 8.8], [8.574, 1.714, 10.925], [6.758, 9.815, 5.582], [2.825, 8.132, 7.424], [6.369, 3.105, 9.584], [8.307, 6.558, 8.094], [2.994, 7.885, 5.816], [4.402, 8.172, 9.837], [2.834, 0.49, 9.902], [8.104, 4.753, 15.145], [8.932, 0.849, 6.633], [0.368, 5.362, 11.313], [9.318, 9.075, 5.315], [3.603, 5.219, 6.894], [0.397, 2.699, 6.885], [4.455, 2.186, 7.28], [5.073, 0.924, 6.443], [5.89, 3.454, 11.107], [2.25, 4.182, 12.394], [5.297, 2.321, 8.679], [10.45, 8.149, 7.422], [1.056, 3.74, 7.994], [6.936, 9.14, 11.108], [9.045, 8.014, 8.252], [8.076, 9.159, 7.674], [2.08, 5.651, 23.727], [3.801, 9.05, 18.954], [9.076, 5.651, 23.724], [6.177, 0.933, 16.073], [7.558, 9.504, 18.012], [1.602, 1.101, 16.061], [3.825, 4.38, 18.282], [5.517, 3.118, 18.452], [9.069, 2.841, 23.783], [2.075, 0.4, 23.733], [0.327, 1.692, 23.361], [0.331, 0.439, 21.778], [0.228, 0.581, 19.487], [9.083, 9.53, 22.264], [9.081, 0.402, 23.735], [0.326, 3.165, 21.975], [3.828, 6.94, 23.359], [5.464, 7.636, 16.454], [5.602, 4.335, 20.145], [5.578, 8.09, 23.786], [5.744, 8.478, 18.36], [5.574, 0.4, 23.72], [1.827, 3.383, 18.472], [7.336, 0.433, 21.777], [2.079, 4.278, 22.256], [9.139, 4.974, 20.207], [0.165, 2.005, 17.539], [3.053, 0.065, 15.161], [7.293, 5.527, 19.635], [6.967, 1.592, 17.962], [9.074, 4.276, 22.258], [7.314, 5.687, 21.777], [9.214, 8.176, 17.699], [1.785, 8.476, 18.311], [10.481, 9.695, 17.984], [5.571, 4.28, 22.26], [2.08, 2.843, 23.784], [7.685, 7.067, 18.47], [2.078, 8.093, 23.785], [9.125, 9.804, 20.177], [2.754, 2.554, 16.927], [5.947, 9.601, 20.098], [7.333, 8.411, 21.974], [9.017, 1.792, 19.395], [5.573, 5.648, 23.738], [8.792, 3.592, 16.024], [3.816, 0.431, 21.772], [10.46, 7.371, 19.156], [5.579, 9.522, 22.256], [5.571, 2.841, 23.784], [1.873, 1.802, 19.711], [3.829, 8.407, 21.967], [5.615, 9.788, 14.608], [3.823, 1.691, 23.353], [3.677, 3.871, 15.607], [3.825, 3.155, 21.959], [7.475, 3.941, 18.372], [7.327, 6.94, 23.361], [0.331, 8.411, 21.964], [0.333, 5.688, 21.772], [7.321, 3.161, 21.965], [7.498, 0.294, 19.617], [0.331, 6.944, 23.355], [2.08, 9.529, 22.258], [3.832, 5.684, 21.776], [6.384, 0.007, 12.942], [2.254, 0.108, 17.778], [5.31, 6.71, 19.381], [7.324, 1.694, 23.355], [9.083, 8.091, 23.787], [0.297, 4.632, 18.303], [1.134, 6.198, 13.847], [1.758, 9.694, 20.113], [3.802, 5.696, 19.725], [4.054, 9.172, 15.592], [7.027, 5.509, 16.103], [3.256, 7.912, 14.196], [2.85, 8.098, 16.61], [6.157, 1.636, 14.125], [5.053, 10.098, 17.033], [6.736, 7.244, 14.188], [4.987, 7.946, 12.229], [2.286, 5.228, 16.158], [1.794, 6.81, 15.52], [8.473, 7.64, 14.043], [2.452, 6.773, 19.269], [2.049, 4.534, 20.189], [0.085, 0.259, 15.023], [3.324, 0.296, 19.38], [4.706, 5.51, 15.008], [5.299, 2.798, 16.399], [6.206, 3.089, 12.91], [8.745, 2.562, 17.606], [0.366, 5.696, 19.755], [4.646, 1.566, 19.265], [7.524, 1.737, 12.179]]}, "structure_after_r2SCAN": {"cell_angstrom": [10.5, 10.5, 29.0], "elements": "Si Si O O O Si O Si Si O O Si O O Si O O O O O O Si O O Si Si Si Si O O O Si O O O O Si O Si O O O O O Si O O O Si O O Si O Si O O Si O O O Si O Si O O O O O Si O Si O O O O Hf O Hf O Hf O O Hf O Hf Hf O O Hf O O O Hf O Hf O Hf O O O Hf O Hf O Hf Hf O Hf O O O O O O O O O O O O Hf O O O O Hf Hf O O Hf O O O Hf Hf Hf O Hf O O Hf O O O O Ti Ti O O O O O O O O Ti Ti O O O Ti O O Ti Ti Ti O O", "tags": "011011000100011110110110101111011001110111111100100100111010000011000100212111112222122221121212211111221112212111212121221212121222212221112211111111111111111111111111", "positions_angstrom": [[5.265, 9.789, 6.269], [7.522, 5.767, 9.31], [4.32, 3.282, 13.493], [4.364, 3.748, 6.674], [8.506, 5.164, 10.433], [2.775, 2.894, 13.045], [2.082, 4.79, 7.324], [4.171, 7.804, 8.282], [0.012, 1.104, 6.996], [2.762, 9.418, 11.994], [4.382, 6.175, 8.002], [0.307, 8.926, 6.004], [2.952, 1.602, 7.479], [8.244, 10.014, 13.65], [8.673, 9.084, 11.071], [0.447, 7.423, 16.588], [9.059, 5.98, 14.523], [5.263, 8.869, 7.646], [9.75, 2.887, 10.983], [9.09, 0.167, 10.94], [6.665, 4.502, 8.794], [3.372, 8.011, 12.534], [1.795, 2.928, 9.219], [0.81, 10.486, 6.107], [9.045, 10.327, 15.037], [8.231, 9.89, 6.241], [1.55, 5.701, 12.342], [5.742, 8.002, 10.77], [2.57, 1.6, 12.142], [8.901, 8.729, 15.59], [0.596, 0.721, 8.494], [5.918, 6.498, 15.377], [2.124, 2.716, 14.518], [3.448, 6.298, 5.633], [4.139, 8.991, 5.343], [9.053, 8.082, 12.288], [3.291, 0.339, 11.425], [7.688, 2.132, 9.621], [2.056, 1.378, 8.812], [2.639, 6.782, 11.771], [9.278, 8.311, 9.805], [8.205, 0.874, 15.947], [6.557, 6.789, 10.133], [7.297, 4.182, 13.801], [9.942, 4.427, 10.391], [4.878, 0.428, 11.663], [1.498, 8.148, 5.213], [10.365, 4.466, 8.8], [8.577, 1.734, 10.926], [6.758, 9.815, 5.582], [2.825, 8.132, 7.424], [6.372, 3.107, 9.58], [8.307, 6.558, 8.094], [2.994, 7.885, 5.816], [4.413, 8.184, 9.829], [2.853, 0.475, 9.866], [8.117, 4.771, 15.114], [8.932, 0.849, 6.633], [0.374, 5.405, 11.266], [9.318, 9.075, 5.315], [3.603, 5.219, 6.894], [0.397, 2.699, 6.885], [4.455, 2.186, 7.28], [5.073, 0.924, 6.443], [5.882, 3.462, 11.09], [2.238, 4.241, 12.388], [5.297, 2.321, 8.679], [10.45, 8.149, 7.422], [1.056, 3.74, 7.994], [6.959, 9.146, 11.074], [9.045, 8.014, 8.252], [8.076, 9.159, 7.674], [2.016, 5.668, 23.651], [3.748, 9.056, 18.889], [9.011, 5.668, 23.648], [6.144, 0.954, 16.033], [7.509, 9.544, 17.94], [1.582, 1.118, 16.014], [3.774, 4.396, 18.208], [5.47, 3.141, 18.394], [9.005, 2.858, 23.707], [2.01, 0.417, 23.657], [0.262, 1.709, 23.285], [0.266, 0.456, 21.702], [0.184, 0.599, 19.446], [9.018, 9.547, 22.188], [9.016, 0.419, 23.659], [0.262, 3.182, 21.899], [3.764, 6.958, 23.283], [5.454, 7.659, 16.388], [5.542, 4.357, 20.068], [5.513, 8.108, 23.71], [5.706, 8.492, 18.303], [5.509, 0.417, 23.644], [1.766, 3.392, 18.409], [7.271, 0.45, 21.701], [2.014, 4.295, 22.18], [9.082, 4.997, 20.125], [0.14, 2.027, 17.512], [3.048, 0.105, 15.103], [7.24, 5.555, 19.569], [6.934, 1.631, 17.9], [9.009, 4.293, 22.182], [7.249, 5.704, 21.701], [9.168, 8.223, 17.664], [1.746, 8.496, 18.242], [10.447, 9.731, 17.931], [5.506, 4.297, 22.184], [2.016, 2.86, 23.708], [7.632, 7.118, 18.443], [2.014, 8.11, 23.709], [9.062, 9.814, 20.099], [2.705, 2.592, 16.858], [5.887, 9.624, 20.02], [7.268, 8.428, 21.898], [8.971, 1.814, 19.358], [5.509, 5.666, 23.662], [8.8, 3.604, 15.988], [3.751, 0.448, 21.696], [10.42, 7.398, 19.088], [5.514, 9.539, 22.18], [5.506, 2.858, 23.708], [1.849, 1.808, 19.644], [3.764, 8.424, 21.891], [5.61, 9.804, 14.568], [3.758, 1.708, 23.277], [3.652, 3.901, 15.548], [3.76, 3.172, 21.883], [7.429, 3.968, 18.312], [7.263, 6.957, 23.285], [0.266, 8.428, 21.888], [0.268, 5.705, 21.696], [7.256, 3.178, 21.889], [7.444, 0.318, 19.548], [0.266, 6.961, 23.279], [2.015, 9.546, 22.182], [3.768, 5.701, 21.7], [6.386, 0.005, 12.913], [2.231, 0.129, 17.71], [5.249, 6.725, 19.305], [7.259, 1.711, 23.279], [9.018, 8.108, 23.711], [0.255, 4.667, 18.218], [1.099, 6.308, 13.764], [1.704, 9.707, 20.032], [3.747, 5.709, 19.654], [4.033, 9.201, 15.542], [7.055, 5.553, 16.071], [3.265, 7.932, 14.146], [2.839, 8.118, 16.552], [6.13, 1.64, 14.084], [5.007, 10.127, 16.984], [6.768, 7.255, 14.144], [5.003, 7.971, 12.206], [2.254, 5.268, 16.056], [1.77, 6.86, 15.461], [8.509, 7.64, 14.008], [2.4, 6.778, 19.175], [1.982, 4.546, 20.11], [0.067, 0.282, 14.969], [3.305, 0.307, 19.327], [4.734, 5.513, 14.965], [5.252, 2.812, 16.35], [6.196, 3.102, 12.894], [8.712, 2.595, 17.583], [0.308, 5.718, 19.68], [4.634, 1.577, 19.206], [7.528, 1.759, 12.176]]}, "run_times": ["melt and quench of 2 cells with the learned potential PET-MAD, 64 runs (168 atoms): 2,288 to 5,323 s each on 4 vCPUs (AMD EPYC, Intel Xeon).", "r²SCAN relaxation, 128 runs (168 atoms): 71 to 881 s each on 16 vCPUs (AMD EPYC, Intel Xeon).", "HSE06 single point, 4 runs (168 atoms): 429 to 846 s each on 16 vCPUs (AMD EPYC, Intel Xeon)."]}